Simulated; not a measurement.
{"step": "Ti(N(CH3)2)2Cl2* + Si* → Ti(N(CH3)2)2Cl* + SiCl*", "face": "C54-TiSi₂(111)", "about": "Part of a network of reactions for the thermal atomic layer deposition of TiSi2 on itself. The slab was cut from the crystal at rev-vdW-DF2's lattice (a = 4.805, b = 8.267, c = 8.541 Å), and is 6.9 Å thick, with its lowest 42% of atoms held and Si outermost. In rev-vdW-DF2 it had the lowest surface energy of 26 endings of 9 low-index faces that aren't polar, each in its smallest cell, at chemical potentials midway between those of the film's equilibria with its two neighbouring solids. In rev-vdW-DF2's tests of this slab with Cl, CO and an adatom, a finer k-mesh than the energies' moved an energy of adsorption by up to 0.01 eV (1.1%), a wider cell (where the site was the same) by 0.006 eV (0.5%), and more held layers by 0.04 eV (3.5%), where the percentages are of those energies' mean size. The film is taken to be this form of the crystal, though it may grow in another, or be amorphous.", "method": "Plane-wave PAW DFT in our DFT code. rev-vdW-DF2 made the structures and vibrations, from starts that learned potentials proposed, and r²SCAN+rVV10, optB88-vdW and RPBE are single points on those structures. optB88-vdW is close kin to rev-vdW-DF2, so their agreement shows little, and RPBE has no dispersion, so it binds large fragments too weakly. A star marks what is adsorbed. Each fragment is alone in its cell on a clean face, where a film that grows is crowded and rough. Energies are electronic, with no zero-point energy unless they say so. The slab is Ti32Si64, with its lowest 40 atoms held, in a cell of 1.82 nm² by 25 Å, with a dipole correction. Its k-mesh is 2×2 shifted for structures and 2×2 shifted for energies, which are extrapolated from a Gaussian smearing of 0.2 eV. Each energy had a search for lower electronic states. rev-vdW-DF2's also tested for a magnet, and the other methods have spin only where it found one. Wavenumbers are with the slab held still, so by the reduced mass the stretch of a bond to one of its atoms is too low, by up to about half where that atom is much the lighter. Reactants and products are each at their lowest found, and apart, from runs that aren't among those timed here. For a metal complex that any cycle doses, a whole silane, H2, O2, O3 and N2O, that is only among the forms in which it lands from the gas. Atoms count as bonded within 1.22 times the sum of their covalent radii plus 0.1 Å, and hollows of different stacking aren't told apart.", "search": "The learned potential PET-MAD began 18 scans and 40 guesses with the bonds half made, and refined the lowest, which it also tried at 24 other places. Another learned potential climbed from 32 copies of the lowest tops. DFT tried 2 of the lowest paths, and a lower one may exist. Moves between sites and conformers are taken to be faster than the step. One calculator jumped between all these structures, which is the likely cause of any warning on its trajectory's energy.", "known_errors": ["Against 15 barriers of small molecules on Ru, Rh, Ir and NiAl, derived from measurements (three are those of functionals that match molecular beams, one of them RPBE), the mean absolute error was 0.41 eV (46% of the mean size) in rev-vdW-DF2, 0.50 (55%) in r²SCAN+rVV10, 0.35 (39%) in optB88-vdW and 0.16 (18%) in RPBE. On average rev-vdW-DF2 put the 7 from the gas 0.56 eV (77%) too low, the 5 splittings on the surface 0.29 eV (31%) too low and the 3 recombinations 0.28 eV (22%) too high. In rev-vdW-DF2, 29 differences between them of over 0.2 eV (0.87 on average) were 58% off, and 86% had the right sign. So rev-vdW-DF2 missed our pass mark (0.2 eV and 25%, with differences under 50% off and 85% right in sign). RPBE met it. Trends between faces are barely tested. No measured case had a halogen, a precursor or a large ligand, or was on Mo or a silicide.", "In all 26 whole reactions that were checked against tabulated enthalpies (of metal halides, carbonyls and RuO₄), all four methods put the way from the gaseous precursor to the film too far uphill, by a mean 1.6 to 1.9 eV a molecule (47% to 57% of the mean size). Their spread doesn't show this error, and how it's shared among the steps is unknown.", "A random 162 steps were searched again on PET-MAD alone, about three times as hard and from another seed. In rev-vdW-DF2 its top was over 0.1 eV lower (about 14% of a typical barrier) in 24, and that much higher in 11. Only 10 of the lower ones were converged saddles that lead to the products, and those were at most 0.5 eV lower.", "As a test of the program alone, VASP made r²SCAN+rVV10 single points on the same structures for 1099 steps of smaller fragments without spin. Its barriers differed from our DFT code's by a mean 0.004 eV (0.6% of their mean size), and by at most 0.03."], "outcome": "The top is a saddle that was converged on DFT's forces, with a negative curvature along its mode. DFT relaxations from its two sides gave the structures before and after it. Those could stop at 0.05 eV/Å, so either may be a shelf and no true minimum.", "top_above_the_reactants_eV": {"rev-vdW-DF2": 0.77, "r²SCAN+rVV10": 0.8, "optB88-vdW": 0.82, "RPBE": 0.65, "range": "0.17 eV, 22% of their mean size (0.05 eV without RPBE)"}, "reaction_energy_eV": {"rev-vdW-DF2": 0.43, "r²SCAN+rVV10": 0.57, "optB88-vdW": 0.57, "RPBE": 0.27, "range": "0.30 eV, 65% of their mean size (0.14 eV without RPBE)", "signs": "agree"}, "rates": {"about": "By transition-state theory, at kT/h over the highest in free energy of the top and the two sides, with no tunnelling, diffusion or count of equivalent paths. Where two fragments meet, a constant is per site, and is to be multiplied by both coverages. The adsorbate's atoms vibrate harmonically on a rigid slab, with imaginary modes and those under 50 cm⁻¹ raised to that, which understates the entropy of what is loosely bound.", "°C": [200, 300, 400], "forward": {"rev-vdW-DF2_zero_point_change_to_the_top_eV": -0.04, "rev-vdW-DF2_prefactor_over_the_top_at_300_°C_per_s": "1.0e+13", "log10_rate_constant_per_s": {"rev-vdW-DF2": [5.2, 6.6, 7.6], "r²SCAN+rVV10": [4.9, 6.3, 7.4], "optB88-vdW": [4.7, 6.2, 7.2], "RPBE": [6.5, 7.6, 8.5], "range": [1.8, 1.4, 1.3], "range_without_RPBE": [0.5, 0.4, 0.4]}}, "backward": {"rev-vdW-DF2_zero_point_change_to_the_top_eV": 0.0, "rev-vdW-DF2_prefactor_over_the_top_at_300_°C_per_s": "1.5e+12", "log10_rate_constant_per_s": {"rev-vdW-DF2": [8.6, 9.2, 9.7], "r²SCAN+rVV10": [9.7, 10.2, 10.5], "optB88-vdW": [9.5, 10.0, 10.3], "RPBE": [8.1, 8.8, 9.3], "range": [1.6, 1.4, 1.2], "range_without_RPBE": [1.1, 1.0, 0.8]}}}, "in_rev-vdW-DF2": {"apart": {"Ti(N(CH3)2)2Cl2*": "Ti to 2 Si and 1 Ti; N to 1 Si (×2)", "Si*": "Si to 3 Si and 2 Ti", "Ti(N(CH3)2)2Cl*": "Ti to 3 Si and 2 Ti; N to 1 Si (×2)", "SiCl*": "Si to 3 Si and 2 Ti"}, "along_the_path": {"before": {"eV_against_the_top_on_the_structures_mesh": -0.44, "parting_Ti1–Cl21_Å": 2.28, "forming_Cl21–Si22_Å": 3.15, "bonded": "Ti to 1 Si and 1 Ti; N to 1 Si (×2); Si to 3 Si and 2 Ti"}, "top": {"eV_against_the_top_on_the_structures_mesh": 0.0, "parting_Ti1–Cl21_Å": 2.4, "forming_Cl21–Si22_Å": 2.61, "bonded": "Ti to 2 Si and 1 Ti; N to 1 Si (×2); Si to 2 Si and 2 Ti"}, "after": {"eV_against_the_top_on_the_structures_mesh": -0.68, "parting_Ti1–Cl21_Å": 3.98, "forming_Cl21–Si22_Å": 2.13, "bonded": "Ti to 3 Si and 1 Ti; N to 1 Si (×2); Si to 2 Si and 1 Ti"}}, "at_the_top": {"bonds_to_the_slab_Å": {"Ti1–Si(s)": [3.01, 3.03], "Ti1–Ti(s)": [3.38], "N6–Si(s)": [1.87], "N15–Si(s)": [1.87], "Si22–Si(s)": [2.32, 2.35], "Si22–Ti(s)": [2.75, 2.9]}, "own_bonds_Å": {"Ti1–N6": 2.18, "C2–N6": 1.48, "N6–C7": 1.49, "Ti1–N15": 2.21, "C11–N15": 1.48, "N15–C16": 1.49, "Ti1–Cl20": 2.3, "Ti1–Cl21": 2.4, "Ti1–Si22": 2.57, "Cl21–Si22": 2.61}, "bader_charge_e": -1.12, "bader_charges_e": {"Ti1": 1.67, "C2": 0.28, "N6": -1.38, "C7": 0.28, "C11": 0.28, "N15": -1.38, "C16": 0.27, "Cl20": -0.58, "Cl21": -0.59, "Si22": -0.25}, "work_function_eV": {"clean": 4.68, "with_it": 4.65}, "d_band_centre_of_the_bonded_atoms_when_clean_eV": 1.1, "largest_move_of_a_slab_atom_Å": 0.42, "wavenumbers_cm-1": "88i 33 52 65 76 87 101 144 155 161 170 185 201 216 235 251 255 257 264 273 280 292 297 306 342 379 435 447 502 508 864 870 998 1002 1067 1071 1086 1088 1130 1132 1196 1198 1376 1381 1401 1406 1418 1420 1422 1429 1435 1438 1443 1447 2903 2905 2909 2910 2980 2983 2985 2992 3015 3023 3024 3043", "structure_Å": "Ti1 0.00 0.00 2.20; C2 2.47 -1.79 2.44; H3 1.73 -2.49 2.02; H4 2.45 -1.87 3.54; H5 3.47 -2.07 2.06; N6 2.14 -0.39 2.04; C7 3.02 0.54 2.81; H8 2.89 1.56 2.44; H9 2.76 0.50 3.87; H10 4.07 0.23 2.67; C11 -2.97 -0.47 2.88; H12 -3.07 0.58 2.54; H13 -2.72 -0.48 3.95; H14 -3.93 -0.99 2.72; N15 -1.89 -1.14 2.11; C16 -1.80 -2.56 2.53; H17 -2.74 -3.09 2.31; H18 -1.58 -2.61 3.60; H19 -0.99 -3.07 1.98; Cl20 0.10 -0.76 4.36; Cl21 0.22 2.20 3.13; Si22 -1.05 1.93 0.86; Ti(s) 0.08 -0.94 -1.05; Si(s) -2.05 -1.09 0.25; Si(s) 2.26 -0.11 0.20; Ti(s) -1.98 1.28 -1.81; Ti(s) -0.40 3.89 -0.97; Si(s) 0.66 1.56 -0.66; Si(s) -2.75 3.36 0.10"}}, "notes": ["Whatever has over nine atoms other than H is in a wider cell than the rest. Each energy is taken against its own cell's clean slab."], "notes_on_the_results": {"doubts": ["Si* moves an atom of the slab by 0.77 Å, so it doesn't simply lie on the face as that was cut."]}, "run_times": ["a search for a fragment's poses with the learned potential PET-MAD (117 atoms): 1,720 s on 16 vCPUs (AMD EPYC).", "a search for a step's saddles with the learned potential PET-MAD (118 atoms): 2,759 s on 16 vCPUs (AMD EPYC).", "rev-vdW-DF2 search for a saddle and its ends in our DFT code, with the learned potential PET-MAD choosing the steps, 2 runs (118 atoms): 1,109 to 1,479 s each on 16 vCPUs (AMD EPYC).", "rev-vdW-DF2 relaxation of a slab in our DFT code (96 atoms): 48 s on 16 vCPUs (AMD EPYC).", "rev-vdW-DF2 single point on a slab in our DFT code, with a search for lower electronic states, 3 runs (96 to 118 atoms): 31 to 237 s each on 16 vCPUs (AMD EPYC).", "r²SCAN+rVV10 single point on a slab in our DFT code, with a search for lower electronic states, 2 runs (96 to 118 atoms): 117 to 123 s each on 16 vCPUs (AMD EPYC).", "optB88-vdW single point on a slab in our DFT code, with a search for lower electronic states, 2 runs (96 to 118 atoms): 30 to 57 s each on 16 vCPUs (AMD EPYC).", "RPBE single point on a slab in our DFT code, with a search for lower electronic states, 2 runs (96 to 118 atoms): 22 to 36 s each on 16 vCPUs (AMD EPYC).", "searches for saddles and their ends with a learned potential, and not DFT (118 atoms): 35 s on one shared H100.", "rev-vdW-DF2 force constants of an adsorbate by finite differences in our DFT code, 4 runs (118 atoms): 892 to 1,000 s each on 16 vCPUs (AMD EPYC)."]}